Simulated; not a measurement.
{"formula": "Ba6Ga2Sb", "space_group": "Immm", "property": "Bader charges", "method": {"name": "r²SCAN, with Bader's analysis of the density", "program": "our DFT code", "known_error": "In our tests on over 100 crystals, our DFT code's and VASP's mean charges of an element differed by 0.01 e in the median, and by about 0.3 e at most, in perchlorates, where our DFT code's match a calculation with all the electrons."}, "notes": ["Sites are numbered by element in the order of the structure's list, and are given only where an element's atoms differ by 0.05 e or more.", "A Bader charge is not an oxidation state: in a salt it's usually smaller, and in an alloy it also counts how the atoms share the space.", "Our own script averages the atoms' charges, and gives any maximum of the density on a bond between two like atoms of a non-metal or metalloid to those atoms.", "Electrons between the atoms, as in an electride, count as an atom's unless the density has a maximum there.", "The values leave out spin–orbit coupling."], "caution": "The crystal's structure or ground state is in some doubt; see the notes after the results.", "values": {"mean_charges_e": {"Ba": 0.9, "Ga": -1.6, "Sb": -2.01}, "charges_of_unlike_sites_e": {"Ba1": 0.81, "Ba2": 0.91, "Ba3": 0.99, "Ga1": -1.65, "Ga2": -1.55, "Sb1": -2.05, "Sb2": -1.97}, "mean_basin_volumes_Å3": {"Ba": 39.0, "Ga": 43.2, "Sb": 66.1}, "electrons_outside_the_atoms_per_formula_unit": null}, "structure": {"cell": {"a": 10.809, "b": 11.884, "c": 12.183}, "sites": [["Ba", "8l", 0, 0.3119, 0.2296], ["Ba", "8m", 0.1851, 0, 0.1665], ["Ba", "8n", 0.2812, 0.3185, 0], ["Ga", "4g", 0, 0.1432, 0], ["Ga", "4i", 0, 0, 0.3933], ["Sb", "2b", 0, 0.5, 0.5], ["Sb", "2d", 0.5, 0, 0.5]], "relaxed_in": "r²SCAN", "starting_structure": "a calculated one from the Alexandria database"}, "ground_state": {"method": "r²SCAN", "program": "our DFT code", "energy_above_hull_meV_per_atom": null, "magnetic_order": "antiferromagnetic"}, "notes_on_the_results": {"notes": ["The density has maxima away from the nuclei, whose electrons belong to no atom.", "Some maxima of the density away from the nuclei are so faint that a small change of the density could remove them, so we give no value for the electrons outside the atoms. Summed over a formula unit's atoms, the charges equal the number of those electrons, so the mean charges share that doubt.", "The remaining notes are on the crystal's structure and ground state.", "DFT often gives a metal weak moments that the real one lacks, so this one's may not be real."]}, "run_times": {"this_property": ["Our DFT code, r²SCAN single point with Bader charges (36 atoms, 54 k-points, spin-polarised): 56 s on 16 vCPUs (AMD EPYC)."]}}